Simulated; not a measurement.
{"formula": "MgV3O6", "space_group": "P1", "property": "magnetic ordering temperature, exchange couplings and magnons", "method": {"name": "r²SCAN+U (U = 1 eV on V) fit to collinear orders' energies, with a classical Monte Carlo", "program": "The DFT code and UppASD 6.0.2", "known_error": "On oxides and fluorides with a U it was mostly too low, and came within a quarter of the measured ordering temperature for 7 of 9 in our first test but only 1 of 11 in a second, where it gave 0.1 to 2 times the measured one, and it was far too high for a ferromagnetic iodide."}, "notes": ["The Curie–Weiss temperature is much rougher than an ordering temperature, and can have the wrong sign where couplings compete.", "A coupling's neighbours are the number of such pairs that an atom of its first site has, on average.", "With a U the couplings and magnons may still be too strong. Classical spins order too low, which can hide that in the temperature.", "An element's sites are numbered as they come in the structure.", "The remaining notes are on the crystal's structure and ground state.", "In our tests on oxides, the gap in r²SCAN with a U missed measured ones by 0.5 eV on average, and was about as often too wide as too narrow.", "r²SCAN+U can choose the wrong magnetic order, or give one to a crystal that really has none."], "caution": "The crystal's structure or ground state is in some doubt; see the notes after the results.", "values": {"curie_temperature_K": 135, "mean_field_temperature_K": 273, "curie_weiss_temperature_K": 265, "model_keeps_the_order": true, "magnon_bandwidth_meV": 151, "spin_wave_stiffness_meV_Å2": 94, "exchange_stiffness_pJ_per_m": 1.7, "mean_spins_with_what_they_induce_μB": {"V1": 1.0, "V2": 2.0, "V3": 2.0}, "chief_couplings": [{"pair": "V1–V3", "distance_Å": 2.93, "neighbours": 1, "J_meV": 14.9}, {"pair": "V1–V3", "distance_Å": 3.03, "neighbours": 1, "J_meV": 6.3}, {"pair": "V1–V3", "distance_Å": 3.2, "neighbours": 1, "J_meV": 10.2}, {"pair": "V1–V3", "distance_Å": 4.74, "neighbours": 1, "J_meV": 1.5}, {"pair": "V1–V3", "distance_Å": 5.06, "neighbours": 1, "J_meV": 0.25}, {"pair": "V1–V3", "distance_Å": 5.29, "neighbours": 1, "J_meV": 1.9}, {"pair": "V1–V3", "distance_Å": 6.01, "neighbours": 1, "J_meV": 0.5}, {"pair": "V1–V2", "distance_Å": 2.95, "neighbours": 1, "J_meV": 6.5}, {"pair": "V1–V2", "distance_Å": 3.19, "neighbours": 1, "J_meV": 8.7}, {"pair": "V1–V2", "distance_Å": 3.9, "neighbours": 1, "J_meV": 3.7}, {"pair": "V1–V2", "distance_Å": 3.94, "neighbours": 1, "J_meV": -2.3}, {"pair": "V1–V2", "distance_Å": 5.09, "neighbours": 1, "J_meV": -0.2}, {"pair": "V1–V2", "distance_Å": 5.29, "neighbours": 1, "J_meV": 0.31}, {"pair": "V1–V2", "distance_Å": 5.39, "neighbours": 1, "J_meV": -0.17}, {"pair": "V1–V2", "distance_Å": 5.6, "neighbours": 1, "J_meV": 0.24}, {"pair": "V2–V3", "distance_Å": 3.06, "neighbours": 1, "J_meV": -2.7}, {"pair": "V2–V3", "distance_Å": 3.14, "neighbours": 1, "J_meV": -2.8}, {"pair": "V2–V3", "distance_Å": 3.76, "neighbours": 1, "J_meV": 45.3}, {"pair": "V2–V3", "distance_Å": 3.97, "neighbours": 1, "J_meV": 6.3}, {"pair": "V2–V3", "distance_Å": 5.24, "neighbours": 1, "J_meV": 0.38}, {"pair": "V2–V3", "distance_Å": 5.27, "neighbours": 1, "J_meV": 0.17}, {"pair": "V2–V3", "distance_Å": 5.39, "neighbours": 1, "J_meV": 0.5}, {"pair": "V2–V3", "distance_Å": 5.42, "neighbours": 1, "J_meV": 0.48}, {"pair": "V1–V1", "distance_Å": 5.0, "neighbours": 2, "J_meV": -0.42}, {"pair": "V2–V2", "distance_Å": 5.0, "neighbours": 2, "J_meV": 1.0}, {"pair": "V2–V2", "distance_Å": 5.71, "neighbours": 2, "J_meV": 0.49}, {"pair": "V2–V2", "distance_Å": 6.25, "neighbours": 2, "J_meV": 0.25}, {"pair": "V2–V2", "distance_Å": 6.38, "neighbours": 2, "J_meV": 0.49}, {"pair": "V3–V3", "distance_Å": 5.0, "neighbours": 2, "J_meV": 0.6}, {"pair": "V3–V3", "distance_Å": 5.38, "neighbours": 2, "J_meV": 0.29}, {"pair": "V3–V3", "distance_Å": 5.69, "neighbours": 2, "J_meV": 0.43}, {"pair": "V3–V3", "distance_Å": 5.71, "neighbours": 2, "J_meV": -0.43}, {"pair": "V3–V3", "distance_Å": 6.25, "neighbours": 2, "J_meV": 0.34}]}, "structure": {"cell": {"a": 5.068, "b": 4.995, "c": 5.375, "alpha": 105.96, "beta": 104.71, "gamma": 111.2}, "sites": [["Mg", "1a", 0, 0, 0], ["V", "1a", 0.4508, 0.5509, 0.5042], ["V", "1a", 0.6522, 0.3981, 0.9883], ["V", "1a", 0.8286, 0.2012, 0.4721], ["O", "1a", 0.0233, 0.4011, 0.2527], ["O", "1a", 0.2758, 0.3349, 0.6969], ["O", "1a", 0.4467, 0.2172, 0.2246], ["O", "1a", 0.6277, 0.9773, 0.6977], ["O", "1a", 0.746, 0.8005, 0.222], ["O", "1a", 0.8384, 0.5692, 0.7342]], "relaxed_in": "r²SCAN+U (U = 1 eV on V)", "starting_structure": "a calculated one from the Materials Project"}, "ground_state": {"method": "r²SCAN+U", "program": "dft", "energy_above_hull_meV_per_atom": 95, "magnetic_order": "ferromagnetic"}, "notes_on_the_results": {"notes": ["The couplings are from the energies of collinear orders, with the relaxed crystal held. 87 runs were made, in cells of up to 20 atoms, of which 13 are left out, for moments that changed their sizes or directions. The k-meshes have 90 to 180 points.", "They are fitted to E = −Σ J e·e over pairs of unit vectors, so a positive J favours parallel spins. There are 45 couplings, out to 6.4 Å, which take in those of longer bonds. Of the couplings, 12 are too small to tell from none, and taken as none. The fit has no separate term for 4 bonds within that reach. The fit misses the energies by 0.17 meV per spin, where those energies span 59 meV per spin.", "All of one atom's couplings add up to: V1 +51.6, V2 +68.7, V3 +85.6 meV.", "In the model this order is stable against every small turn, so no spiral, canting or other order lies lower.", "The magnons are from linear spin-wave theory without anisotropy. Their stiffness is the geometric mean of three principal values that run from 49 to 170 meV Å².", "With the same couplings, quantum spins that all had one S would have mean-field and Curie–Weiss temperatures (S + 1)/S times as large as these classical ones. But the model's moments differ in size, and if the real spins do too, no such factor holds.", "The remaining notes are on the crystal's structure and ground state.", "Another structure of this formula, one from the Materials Project in space group P1 too but with its atoms arranged differently, lies 17 meV per atom below the crystal."]}, "run_times": {"this_property": ["r²SCAN+U single point, 87 runs (spin-polarised): from 12 s (10 atoms, 180 k-points) to 60 s (20 atoms, 90 k-points) on 16 vCPUs, summing to 43 min.", "UppASD, classical Heisenberg Monte Carlo temperature scan with the model's ground state and spin waves (3 spins and 33 couplings per cell, supercells of some thousands of spins): 17 s on 16 vCPUs (AMD EPYC).", "Together these used 11 vCPU-hours."]}}